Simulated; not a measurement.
{"formula": "SrPaMo2O8", "space_group": "I-4", "property": "relaxed structure and formation energy", "method": {"name": "r²SCAN+U (U = 2.7 eV on Mo)", "program": "dft", "known_error": "On oxides and halides with a U in our tests, it missed measured formation enthalpies by 0.03 eV per atom and volumes by 1% on average."}, "notes": ["A learned potential took the relaxation's first steps, and DFT finished it. No distortion of lower symmetry was looked for, except any that an order of spins or orbitals brings, so the crystal may be unstable against one.", "The values with spin–orbit coupling rest on a further run, with no atom moved and the spins started along c. All the others leave it out. With Pa to Cm we haven't tested the coupling's effect on the formation energy against measurement, and it can differ much between functionals and between programs.", "The hull is built from a list of measured and predicted phases of these elements, in the same method. Most of those were relaxed by a learned potential and then loosely by DFT, which in a few left the potential's cell as it was.", "The energies of the metals with a U, and of O₂, F₂ and Cl₂, each have a shift that is fitted to measured formation enthalpies.", "A label such as Mo1 counts that element's sites, in the structure's order.", "Our list of phases has no other structure of this formula, so none was compared.", "Few compounds of Pa have been made, so a missing competing phase is likelier than usual.", "Protactinium has no stable isotope, so this crystal is radioactive.", "The gap in r²SCAN+U may be too narrow, but a U on Mo or W can also open a gap in a crystal that is really a metal.", "r²SCAN+U can choose the wrong magnetic order, or give one to a crystal that really has none."], "caution": "Some of these results are doubtful; see the notes after them.", "structure": {"cell": {"a": 5.29, "c": 11.297}, "sites": [["Sr", "2a", 0, 0, 0], ["Pa", "2c", 0, 0.5, 0.25], ["Mo", "2b", 0, 0, 0.5], ["Mo", "2d", 0, 0.5, 0.75], ["O", "8g", 0.1639, 0.2455, 0.4123], ["O", "8g", 0.1972, 0.7592, 0.8274]], "relaxed_in": "r²SCAN+U (U = 2.7 eV on Mo)", "before_relaxation": {"source": "a calculated one from the Alexandria database", "space_group": "I-4", "cell": {"a": 5.347, "c": 11.436}, "sites": [["Sr", "2a", 0, 0, 0], ["Pa", "2c", 0, 0.5, 0.25], ["Mo", "2b", 0, 0, 0.5], ["Mo", "2d", 0, 0.5, 0.75], ["O", "8g", 0.1689, 0.2445, 0.4113], ["O", "8g", 0.2019, 0.7625, 0.8273]]}}, "values": {"formation_energy_eV_per_atom": -2.749, "energy_above_hull_meV_per_atom": 177, "band_gap_eV": 0.92, "gap_is_direct": false, "least_direct_gap_eV": 0.96, "density_g_per_cm3": 6.71, "volume_Å3_per_atom": 13.17, "magnetic_order": "ferromagnetic", "kind_of_order_is_decided_in_this_method": true, "net_moment_μB_per_formula_unit": 3.0, "formation_energy_with_spin_orbit_eV_per_atom": -2.756, "band_gap_with_spin_orbit_eV": 0.89, "dimensions_of_bonding": 3, "is_polar": false, "nearest_neighbours_Å": {"Mo–O": 1.85, "Pa–O": 2.23, "Sr–O": 2.44}, "neighbours": {"Sr": "8 O (4 at 2.44 and 4 at 2.55 Å) [SrO₈ triangular dodecahedron]", "Pa": "8 O (4 at 2.23 and 4 at 2.43 Å) [PaO₈ triangular dodecahedron]", "Mo1": "4 O at 1.85 Å [MoO₄ tetrahedron, angles 107 to 115°]", "Mo2": "4 O at 1.93 Å [MoO₄ tetrahedron, angles 102 to 126°]", "O1": "1 Mo at 1.85 Å, 1 Pa at 2.43 Å and 1 Sr at 2.44 Å", "O2": "1 Mo at 1.93 Å, 1 Pa at 2.23 Å and 1 Sr at 2.55 Å"}, "shortest_distances_of_other_pairs_Å": {"Sr–Mo": 3.74, "Pa–Mo": 3.74, "Sr–Pa": 3.87, "Mo–Mo": 3.87}, "lowest_mixture_of_other_formulas": [{"formula": "MoO2", "space_group": "P4_2/mnm", "share_of_atoms": 0.375, "formation_energy_eV_per_atom": -2.052, "structure_is_from": "the Materials Project"}, {"formula": "SrPa2O6", "space_group": "C2/m", "share_of_atoms": 0.375, "formation_energy_eV_per_atom": -3.964, "structure_is_from": "our own calculations"}, {"formula": "SrMoO4", "space_group": "I4_1/a", "share_of_atoms": 0.25, "formation_energy_eV_per_atom": -2.678, "structure_is_from": "the Materials Project"}], "energy_above_that_mixture_meV_per_atom": 177}, "notes_on_the_results": {"notes": ["Through its 8 O, Sr shares edges with 4 Pa, and corners with 8 Mo. Through its 8 O, Pa shares edges with 4 Sr, and corners with 8 Mo. Through its 4 O, each Mo shares corners with 4 Sr and 4 Pa.", "The formation energy is relative to fcc Sr (ferromagnetic in r²SCAN, unlike the real metal; the moments lower that metal by about 8 meV per Sr atom), tetragonal Pa, Mo's fitted energy and O₂'s fitted energy.", "Occupations of the d shells' natural orbitals, out of 1 for each spin, with U = 2.7 eV on Mo: Mo1, majority 0.94, 0.40, 0.37, 0.36 × 2 and minority 0.36, 0.34 × 2, 0.31, 0.24; Mo2, majority 0.96, 0.94, 0.34, 0.32 × 2 and minority 0.32, 0.27 × 2, 0.20, 0.17.", "The electrons with a U may settle in several states, and this is the lowest that a search found in this cell.", "The band gap is indirect, from the zone-boundary point k = (0.5, 0, 0.5) to a point near k = (0.22, 0.1, 0). Both edges of the gap belong to the majority spin. The least direct gap within one spin lies at a point near k = (0.01, 0.51, 0.01). Here k is in the reciprocal axes of the conventional cell."]}, "run_times": {"relaxation_and_ground_state": ["The learned potential PET-MAD, first guess at the structure, which DFT may not use (12 atoms): 14 s on 4 vCPUs (AMD EPYC).", "r²SCAN+U single point, 11 runs (12 atoms): from 16 s (75 k-points, light settings) to 1.9 min (75 k-points, spin-polarised) on 4 vCPUs (Intel Xeon), summing to 9.3 min.", "r²SCAN+U single point, 7 runs (spin-polarised): from 28 s (24 atoms, 64 k-points, light settings) to 3.9 min (24 atoms, 128 k-points) on 16 vCPUs, summing to 9.7 min.", "r²SCAN+U search for the lowest filling of the orbitals, 2 runs (12 atoms, 16 k-points, spin-polarised, light settings): 14 s to 2.4 min each on 4 vCPUs (Intel Xeon).", "r²SCAN+U relaxation (12 atoms, 128 k-points, spin-polarised, 7 steps): 79 s on 16 vCPUs (Intel Xeon).", "r²SCAN+U single point with band energies, 3 runs (12 atoms, 256 k-points, spin-polarised): from 23 s (bands at 15 k-points) to 72 s (bands at 129 k-points) on 16 vCPUs, summing to 2.3 min.", "r²SCAN+U single point with band energies (12 atoms, 75 k-points, bands at 17 k-points, spin-polarised): 52 s on 4 vCPUs (Intel Xeon).", "r²SCAN+U+SOC single point with band energies (12 atoms, 75 k-points, bands at 17 k-points): 63 s on 16 vCPUs (Intel Xeon).", "Together these used 4.7 vCPU-hours."]}}